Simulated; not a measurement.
{"material": "amorphous Ge₃₈Sn₅Se₅₇", "nominal_atomic_percent": {"Ge": 38.0, "Se": 57.0, "Sn": 5.0}, "how_its_cells_were_made": "A learned potential (a NEP) cooled 6 melts of about 100 atoms (starting temperature 1200 K) at 0.7 K/ps, under 0.3 GPa, and another, PET-MAD, annealed them. VASP, in r²SCAN+rVV10 without spin, then relaxed each glass's atoms and volume at 0 K. The melts were cooled under a load, which was chosen to bring six trial glasses near their measured densities. So fast a quench leaves more disorder than a real glass has, and the composition may really crystallise or unmix.", "cell": "Number 4 of 6. One cell's values scatter about the glass's.", "atoms_in_the_cell": {"Ge": 38, "Se": 57, "Sn": 5}, "structure": {"method": "A learned potential's quench, last relaxed in r²SCAN+rVV10 by our DFT code.", "cubic_cell_side_angstrom": 13.93, "positions_angstrom": {"Ge": [[0.71, 12.61, 11.39], [4.07, 13.44, 3.56], [8.64, 9.38, 9.25], [11.81, 3.72, 4.54], [0.26, 1.22, 8.72], [11.85, 11.88, 0.05], [1.24, 7.93, 11.18], [4.97, 3.11, 3.08], [2.27, 5.28, 2.16], [1.5, 8.65, 7.5], [6.55, 13.09, 3.79], [13.35, 1.66, 2.06], [6.82, 12.62, 10.4], [8.13, 5.37, 8.52], [5.06, 8.9, 11.42], [9.02, 8.2, 5.91], [0.54, 10.16, 12.03], [9.79, 13.89, 4.84], [11.27, 7.47, 12.63], [3.94, 11.98, 13.32], [10.93, 2.43, 7.51], [10.65, 4.11, 1.29], [12.3, 8.05, 2.91], [12.9, 5.06, 1.42], [5.65, 3.78, 11.81], [2.31, 11.08, 4.79], [3.88, 5.99, 5.58], [3.0, 8.51, 0.44], [8.94, 2.05, 13.12], [8.46, 1.9, 10.66], [7.02, 0.44, 7.46], [11.43, 6.6, 8.66], [11.8, 9.01, 7.92], [8.96, 12.45, 1.74], [3.76, 2.26, 8.04], [9.83, 7.34, 2.43], [7.66, 5.63, 13.86], [6.44, 3.97, 6.7]], "Se": [[8.95, 13.63, 9.84], [9.72, 6.02, 6.6], [0.05, 13.39, 1.73], [5.41, 12.72, 8.53], [13.84, 10.2, 8.28], [13.32, 5.78, 3.66], [10.45, 10.79, 8.85], [12.39, 13.33, 11.74], [1.37, 10.27, 0.36], [4.44, 4.67, 1.07], [13.76, 2.18, 4.27], [4.28, 4.75, 7.86], [3.37, 3.42, 11.7], [6.34, 2.54, 9.82], [6.6, 5.92, 11.6], [3.77, 1.13, 1.93], [12.03, 0.4, 8.02], [6.71, 2.81, 13.76], [2.79, 7.74, 9.35], [0.33, 3.25, 0.42], [10.67, 11.3, 2.86], [11.12, 9.29, 5.62], [9.92, 3.53, 9.44], [9.52, 12.67, 13.43], [2.11, 13.79, 12.88], [6.28, 5.61, 4.87], [2.59, 13.38, 5.43], [5.27, 9.09, 0.06], [9.11, 7.98, 0.21], [1.44, 13.12, 9.15], [12.46, 4.1, 6.92], [3.34, 9.72, 6.46], [2.88, 4.06, 4.3], [0.2, 2.71, 10.51], [2.62, 6.78, 12.77], [7.44, 10.36, 11.1], [5.26, 1.8, 6.0], [8.14, 8.5, 3.74], [12.04, 9.87, 12.16], [1.49, 2.38, 7.04], [9.84, 4.51, 12.98], [8.26, 0.67, 2.87], [0.22, 10.26, 4.21], [2.99, 7.74, 2.73], [9.46, 7.31, 10.12], [7.8, 12.52, 5.78], [13.4, 6.47, 10.69], [5.97, 13.51, 12.41], [6.85, 11.44, 2.08], [10.99, 1.75, 1.51], [9.07, 5.0, 2.8], [3.72, 11.17, 2.87], [3.55, 10.84, 11.15], [7.26, 8.97, 7.35], [13.14, 7.23, 0.52], [9.29, 2.22, 5.84], [0.55, 6.75, 6.56]], "Sn": [[5.73, 6.8, 2.15], [3.84, 0.81, 10.75], [12.25, 2.06, 12.3], [1.32, 5.19, 8.74], [12.83, 12.7, 4.13]]}}, "density": {"method": "The volume that VASP's r²SCAN+rVV10 gave after the learned potential's quench.", "known_error": "It was about 4% under the measured density in 32 chalcogenide glasses and films.", "g_per_cm3": 4.83}, "thermal_conductivity": {"method": "Calculated by the harmonic theory of Allen and Feldman, in r²SCAN+rVV10 without spin, by our plane-wave PAW DFT code. That relaxed the cell's atoms again at its volume, to 0.003 eV/Å, and found its force constants by perturbation theory, at 300 eV and Γ. They were interpolated to 4×4×4 wavevectors, with the long-ranged forces of the Born charges. A mode's diffusivity sums its couplings to the others by the heat flux, and we gave that sum's delta function a Gaussian's standard deviation of 0.39 meV, which is four spacings of the lower half of the modes. The modes have Bose–Einstein statistics, and the structure is frozen at every temperature. Anharmonicity, the long free paths of sound waves, any electrons' heat and a film's interfaces are left out.", "known_error": "It usually reads low, and it failed its check on changes. For about 35 chalcogenide glasses and films at room temperature, it gave a median of about 0.75 of the measured value, and 0.6 to 1.15 for eight in ten. Most bulk selenides read about 0.7, as did Ge₂Sb₂Te₅, the best-measured film, while one laboratory's films and two Te-rich glasses mostly read high. It followed the changes among bulk Ge–Ga–Se glasses, but among like tellurides it did worse than assuming none. Other temperatures are unchecked, and many such glasses soften or crystallise below 600 K.", "at_300_k_w_per_m_k": 0.189, "along_x_y_and_z_at_300_k_w_per_m_k": [0.201, 0.181, 0.185], "by_temperature_w_per_m_k": {"100 K": 0.168, "150 K": 0.18, "200 K": 0.185, "250 K": 0.187, "300 K": 0.189, "400 K": 0.19, "500 K": 0.191, "600 K": 0.191}}, "dielectric_response": {"method": "Perturbation theory in r²SCAN+rVV10 by our DFT code, on one shifted k-point, with the ions' part from the harmonic modes at Γ. One soft mode can dominate that part in a cell.", "known_error": "These weren't checked against measurements, and defect levels in a quenched cell's gap can inflate them. In 99 chalcogenide cells the electronic constant was a median 6% above that of a method in VASP, and the static one 9%. In this cell, the program warned that the k-points may be too few for this response.", "electronic_dielectric_constant": 9.76, "static_dielectric_constant": 22.7, "mean_born_charges_e": {"Ge": 2.39, "Se": -1.89, "Sn": 3.37}}, "run_times": ["r²SCAN+rVV10 relaxation, perturbation theory with a field and Allen–Feldman sums in our DFT code (100 atoms): 890 s on 16 vCPUs (AMD EPYC)."]}